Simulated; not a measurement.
{"formula": "C17H14Cl2N2O2", "space_group": "P-1", "property": "Bader charges", "method": {"name": "r²SCAN+rVV10, with Bader's analysis of the density", "program": "our DFT code", "known_error": "In our tests on over 100 crystals, our DFT code's and VASP's mean charges of an element differed by 0.01 e in the median, and by about 0.3 e at most, in perchlorates, where our DFT code's match a calculation with all the electrons."}, "notes": ["Sites are numbered by element in the order of the structure's list, and are given only where an element's atoms differ by 0.05 e or more.", "A Bader charge is not an oxidation state: in a salt it's usually smaller, and in an alloy it also counts how the atoms share the space.", "Our own script averages the atoms' charges, and gives any maximum of the density on a bond between two like atoms of a non-metal or metalloid to those atoms."], "caution": "The crystal's structure or ground state is in some doubt; see the notes after the results.", "structure": {"cell": {"a": 6.928, "b": 8.071, "c": 13.744, "alpha": 87.82, "beta": 80.59, "gamma": 73.38}, "sites": [["C", "2i", 0.0306, 0.1494, 0.1504], ["C", "2i", 0.0725, 0.2663, 0.0806], ["C", "2i", 0.0832, 0.8431, 0.2014], ["C", "2i", 0.1154, 0.9704, 0.1324], ["C", "2i", 0.1753, 0.6721, 0.1781], ["C", "2i", 0.1951, 0.2108, 0.9893], ["C", "2i", 0.2284, 0.4751, 0.6892], ["C", "2i", 0.2414, 0.9115, 0.0407], ["C", "2i", 0.2446, 0.1726, 0.4713], ["C", "2i", 0.2755, 0.0361, 0.9687], ["C", "2i", 0.2906, -0.0062, 0.4546], ["C", "2i", 0.301, 0.2767, 0.3976], ["C", "2i", 0.301, 0.6278, 0.0859], ["C", "2i", 0.3893, 0.921, 0.3654], ["C", "2i", 0.4068, 0.2116, 0.3018], ["C", "2i", 0.4482, 0.0269, 0.2884], ["C", "2i", 0.4478, 0.0543, 0.8016], ["H", "2i", -0.0115, 0.8838, 0.2724], ["H", "2i", 0.0051, 0.4034, 0.0955], ["H", "2i", 0.0694, 0.8071, 0.7806], ["H", "2i", 0.0875, 0.5826, 0.6945], ["H", "2i", 0.1598, 0.57, 0.2293], ["H", "2i", 0.1644, 0.2282, 0.5421], ["H", "2i", 0.1875, 0.356, 0.6803], ["H", "2i", 0.2226, 0.3057, 0.9348], ["H", "2i", 0.332, 0.4927, 0.6231], ["H", "2i", 0.379, 0.4925, 0.0681], ["H", "2i", 0.4049, 0.539, 0.77], ["H", "2i", 0.4223, 0.7835, 0.352], ["H", "2i", 0.4147, 0.1942, 0.8078], ["H", "2i", 0.4272, 0.8357, 0.8694], ["O", "2i", 0.3199, 0.4595, 0.7752], ["O", "2i", 0.4608, 0.3075, 0.234], ["N", "2i", 0.333, 0.7421, 0.0188], ["N", "2i", 0.3886, 0.9684, 0.8786], ["Cl", "2i", 0.2179, 0.8671, 0.5506], ["Cl", "2i", 0.2505, 0.4956, 0.4206]], "relaxed_in": "r²SCAN+rVV10", "starting_structure": "a measured one from the Crystallography Open Database"}, "values": {"mean_charges_e": {"C": 0.21, "H": 0.15, "O": -1.21, "N": -1.33, "Cl": -0.25}, "charges_of_unlike_sites_e": {"C1": -0.02, "C2": -0.01, "C3": -0.05, "C4": -0.01, "C5": -0.03, "C6": -0.01, "C7": 0.5, "C8": 0.54, "C9": 0.05, "C10": 0.39, "C11": 0.06, "C12": 0.04, "C13": 0.6, "C14": 0.02, "C15": 0.92, "C16": 0.01, "C17": 0.55, "H1": 0.06, "H2": 0.08, "H3": 0.06, "H4": 0.0, "H5": 0.1, "H6": 0.09, "H7": 0.0, "H8": 0.09, "H9": 0.04, "H10": 0.1, "H11": 0.63, "H12": 0.09, "H13": 0.17, "H14": 0.54, "N1": -1.29, "N2": -1.37}, "mean_basin_volumes_Å3": {"C": 9.7, "H": 5.6, "O": 16.4, "N": 13.9, "Cl": 29.0}}, "ground_state": {"method": "r²SCAN+rVV10", "program": "our DFT code", "energy_above_hull_meV_per_atom": 284, "magnetic_order": "none"}, "notes_on_the_results": {"notes": ["The remaining notes are on the crystal's structure and ground state.", "In our tests on crystals of molecules, so narrow a gap in r²SCAN+rVV10 was typically 25 to 40% narrower than HSE06's, which may itself be too narrow."]}, "run_times": {"this_property": ["Our DFT code, r²SCAN+rVV10 single point with Bader charges (74 atoms, 60 k-points): 31 s on 16 vCPUs (AMD EPYC)."]}}